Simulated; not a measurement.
{"formula": "CmTeCl", "space_group": "P4/nmm", "property": "relaxed structure and formation energy", "method": {"name": "r²SCAN+rVV10", "program": "dft", "known_error": "On compounds of Pa to Cm in our tests, with or without rVV10, it missed over 50 measured formation enthalpies by 0.07 to 0.08 eV per atom and 147 volumes by 2.2% on average."}, "notes": ["DFT took every step of the relaxation. No distortion of lower symmetry was looked for, except any that an order of spins or orbitals brings, so the crystal may be unstable against one.", "The values with spin–orbit coupling rest on a further run, with no atom moved and the spins started along c. All the others leave it out. With Pa to Cm we haven't tested the coupling's effect on the formation energy against measurement, and it can differ much between functionals and between programs.", "The hull is built from a list of measured and predicted phases of these elements, in the same method. Most of those were relaxed by a learned potential and then loosely by DFT, which in a few left the potential's cell as it was.", "In our tests the cohesive energies of Th to Cm missed by up to 1 eV per atom.", "The density takes Cm's mass number as 247.", "Nearly all the compounds of Cm from which the hull is built are copies of like elements' compounds, so a missing competing phase is likelier than usual.", "Curium has no stable isotope, so this crystal is radioactive.", "Its two gaps alone don't show whether spin–orbit coupling has inverted the bands.", "With spin–orbit coupling a gap in r²SCAN+rVV10 is usually too narrow, unless the bands are inverted, so it needn't be nearer the real one than the gap without.", "r²SCAN+rVV10 can choose the wrong magnetic order, or give one to a crystal that really has none."], "caution": "Some of these results are doubtful; see the notes after them.", "structure": {"origin_choice": 2, "cell": {"a": 4.412, "c": 8.107}, "sites": [["Cm", "2c", 0.25, 0.25, 0.2404], ["Te", "2c", 0.25, 0.25, 0.6361], ["Cl", "2a", 0.75, 0.25, 0]], "relaxed_in": "r²SCAN+rVV10", "before_relaxation": {"source": "a calculated one, made by putting other elements into a structure from the Materials Project or the Crystallography Open Database, with its cell estimated from like compounds, by learned potentials and a fit to DFT's volumes", "space_group": "P4/nmm", "origin_choice": 2, "cell": {"a": 4.421, "c": 8.102}, "sites": [["Cm", "2c", 0.25, 0.25, 0.2388], ["Te", "2c", 0.25, 0.25, 0.6352], ["Cl", "2a", 0.75, 0.25, 0]]}}, "values": {"formation_energy_eV_per_atom": -2.048, "energy_above_hull_meV_per_atom": 0, "cohesive_energy_eV_per_atom": 4.7, "band_gap_eV": 0.55, "gap_is_direct": true, "least_direct_gap_eV": 0.55, "density_g_per_cm3": 8.63, "volume_Å3_per_atom": 26.3, "magnetic_order": "ferromagnetic", "kind_of_order_is_decided_in_this_method": true, "net_moment_μB_per_formula_unit": 7.0, "formation_energy_with_spin_orbit_eV_per_atom": -2.013, "band_gap_with_spin_orbit_eV": 0.18, "dimensions_of_bonding": 3, "is_polar": false, "nearest_neighbours_Å": {"Cm–Cl": 2.94, "Cm–Te": 3.21}, "neighbours": {"Cm": "4 Cl at 2.94 Å and 5 Te (1 at 3.21 and 4 at 3.28 Å)", "Te": "5 Cm (1 at 3.21 and 4 at 3.28 Å)", "Cl": "4 Cm at 2.94 Å"}, "lowest_mixture_of_other_formulas": [{"formula": "Cm2Te3", "space_group": "Pnma", "share_of_atoms": 0.556, "formation_energy_eV_per_atom": -1.562, "structure_is_by_analogy": true}, {"formula": "CmCl3", "space_group": "P6_3/m", "share_of_atoms": 0.444, "formation_energy_eV_per_atom": -2.631}], "energy_above_that_mixture_meV_per_atom": -11}, "notes_on_the_results": {"notes": ["Through its 5 Te and 4 Cl, Cm shares faces with 4 Cm, edges with 8 Cm, and corners with 4 Cm.", "The formation energy is relative to antiferromagnetic distorted double hcp Cm, trigonal Te and Cl₂ molecules.", "Another structure of this formula, one built by analogy with a form of LaTeCl, in space group Pnma, lies 1 meV per atom above the crystal, which counts as a tie, and has nearly the same volume.", "The relaxed crystal is itself among the listed phases, one built by analogy with a form of NdTeCl.", "The gap depends on the magnetic order: on the k-points of the final runs in r²SCAN+rVV10, an order with opposed spins at +2.0 meV per Cm has a gap about 0.4 eV wider than the given order's.", "The band gap is direct, at Γ. Both edges of the gap belong to the majority spin.", "At its size, the gap in r²SCAN+rVV10 is typically 20 to 40% too narrow, by our tests, and can be under half the real one."]}, "run_times": {"relaxation_and_ground_state": ["r²SCAN+rVV10 single point, 9 runs (spin-polarised): from 15 s (6 atoms, 72 k-points, light settings) to 41 s (6 atoms, 288 k-points) on 4 vCPUs (AMD EPYC), summing to 3.8 min.", "r²SCAN+rVV10 single point, 3 runs (12 atoms, spin-polarised): from 11 s (48 k-points, light settings) to 32 s (144 k-points) on 16 vCPUs (AMD EPYC), summing to 73 s.", "r²SCAN+rVV10 relaxation (6 atoms, 128 k-points, spin-polarised, 5 steps): 36 s on 16 vCPUs (AMD EPYC).", "r²SCAN+rVV10 single point with band energies (6 atoms, 288 k-points, bands at 97 k-points, spin-polarised): 20 s on 16 vCPUs (AMD EPYC).", "r²SCAN+rVV10 single point with band energies, 2 runs (6 atoms, spin-polarised): 35 s (72 k-points, bands at 11 k-points) and 53 s (288 k-points, bands at 3 k-points) on 4 vCPUs (AMD EPYC).", "r²SCAN+rVV10+SOC single point with band energies (6 atoms, 72 k-points, bands at 11 k-points): 2.2 min on 4 vCPUs (AMD EPYC).", "r²SCAN+rVV10+SOC single point with band energies (6 atoms, 72 k-points, with a search for the band edges over many further k-points): 73 s on 16 vCPUs (AMD EPYC).", "Together these used 84 vCPU-minutes."]}}